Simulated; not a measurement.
{"formula": "Gd2TeS2", "space_group": "P-3m1", "property": "lattice thermal conductivity", "of": {"temperature_K": 300}, "method": {"name": "the phonons' Boltzmann equation with three-phonon, four-phonon and isotope scattering but none by spins, and wave-like tunnelling between branches, on forces from r²SCAN+rVV10", "program": "The DFT code, phono3py 4.13 and FourPhonon 1.3, with our own scripts for the force constants", "known_error": "In our test of r²SCAN near 300 K on 44 crystals that are bonded in three dimensions, it lay typically 13% above single crystals' measured values and 50% above polycrystals', and one in ten was off by a factor of 2. None of those was a metal or a magnet, or held hydrogen."}, "notes": ["The crystal is taken as perfectly ordered, and any mixing of its elements on one kind of site, as in a solid solution, would usually lower the conductivity, and greatly if their masses differ widely.", "The conductivity is a mean over directions, for the perfect lattice as it is at 0 K, whether or not that survives to this temperature.", "The force constants were fitted to the forces in 68 randomly displaced supercells, with Born charges found by perturbation theory with PBEsol, on the crystal as relaxed in that.", "The strongest bonds set the cubic forces' share, which says little of a loosely held atom.", "The carriers' medians are weighted by the heat that each mode carries, and that of the free path needn't be the product of the other two. These medians follow whichever modes still carry the heat, so more scattering can raise them.", "Branches are counted from the lowest at each wavevector.", "The phonons' mesh has 2,601 wavevectors, and a listed mode's share of the heat is that of all its equivalent wavevectors together. The modes nearest Γ also stand for the longer waves that the mesh misses, so their shares, and those of the lowest frequencies, depend on the mesh.", "Tunnelling between branches is in the conductivity, and is left out of the shares of the heat and of the medians.", "The grains' walls are taken to scatter every phonon. The values by axis within one grain include tunnelling.", "The heat capacity and the diffusivity too are the vibrations' alone.", "Wavevectors q are in the reciprocal axes of the conventional cell.", "The values leave out spin–orbit coupling.", "The remaining notes are on the crystal's structure and ground state.", "The gap in r²SCAN+rVV10 is typically 20 to 30% too narrow, by our tests.", "With spin–orbit coupling a gap in r²SCAN+rVV10 is usually too narrow, so it needn't be nearer the real one than the gap without.", "r²SCAN+rVV10 can choose the wrong magnetic order, or give one to a crystal that really has none."], "structure": {"cell": {"a": 4.51, "c": 7.633}, "sites": [["Gd", "2d", "1/3", "2/3", 0.2673], ["Te", "1a", 0, 0, 0], ["S", "2d", "1/3", "2/3", 0.6347]], "relaxed_in": "r²SCAN+rVV10", "starting_structure": "a calculated one from the Open Quantum Materials Database"}, "values": {"conductivity_W_per_m_K": 3.7, "conductivity_by_axis_W_per_m_K": {"a": 3.6, "b": 3.6, "c": 4.0}, "isotopically_pure_conductivity_W_per_m_K": 3.8, "conductivity_in_100_nm_grains_W_per_m_K": 2.6, "conductivity_by_axis_within_one_100_nm_grain_W_per_m_K": {"a": 2.6, "b": 2.6, "c": 2.8}, "frequency_below_which_heat_is_carried_in_100_nm_grains_cm-1": {"50%": 61, "90%": 122}, "percent_of_heat_by_the_lowest_three_branches_in_100_nm_grains": 65, "lattice_thermal_diffusivity_mm2_per_s": 2.6, "isochoric_heat_capacity_MJ_per_m3_K": 1.45, "heat_carriers": {"median_free_path_nm": 24, "median_speed_km_per_s": 1.9, "median_lifetime_ps": 13, "percent_of_heat_capacity_that_carries_half_the_heat": 2.4}, "frequency_below_which_heat_is_carried_cm-1": {"50%": 52, "90%": 104}, "percent_of_heat_by_frequency_cm-1": {"0 to 20": 15, "20 to 40": 22, "40 to 60": 24, "60 to 80": 21, "80 to 100": 7, "100 to 120": 3, "120 to 140": 3, "over 140": 5}, "percent_of_heat_by_branch": {"1": 18, "2": 29, "3": 27, "4": 8, "5": 5, "6": 2, "7 to 15": 12}, "modes_that_carry_the_most_heat": [{"branch": 3, "at": "q = (1/17, 0, 0)", "equivalent_wavevectors": 6, "frequency_cm-1": 20, "speed_km_per_s": 4.0, "lifetime_ps": 73, "percent_of_heat": 4.1}, {"branch": 3, "at": "q = (0, 0, 1/9)", "equivalent_wavevectors": 2, "frequency_cm-1": 19, "speed_km_per_s": 3.9, "lifetime_ps": 100, "percent_of_heat": 2.0}, {"branch": 3, "at": "q = (1/17, 0, 1/9)", "equivalent_wavevectors": 6, "frequency_cm-1": 30, "speed_km_per_s": 4.2, "lifetime_ps": 34, "percent_of_heat": 1.8}, {"branch": 1, "at": "q = (1/17, 0, 0)", "equivalent_wavevectors": 6, "frequency_cm-1": 9, "speed_km_per_s": 1.8, "lifetime_ps": 150, "percent_of_heat": 1.8}, {"branch": 1, "at": "q = (0, 1/17, 1/9)", "equivalent_wavevectors": 6, "frequency_cm-1": 14, "speed_km_per_s": 2.0, "lifetime_ps": 120, "percent_of_heat": 1.6}, {"branch": 2, "at": "q = (0, 1/17, 1/9)", "equivalent_wavevectors": 6, "frequency_cm-1": 16, "speed_km_per_s": 2.4, "lifetime_ps": 87, "percent_of_heat": 1.5}, {"branch": 1, "at": "q = (0, 2/17, 1/9)", "equivalent_wavevectors": 6, "frequency_cm-1": 23, "speed_km_per_s": 2.0, "lifetime_ps": 150, "percent_of_heat": 1.5}, {"branch": 2, "at": "q = (1/17, 0, 1/9)", "equivalent_wavevectors": 6, "frequency_cm-1": 14, "speed_km_per_s": 2.0, "lifetime_ps": 110, "percent_of_heat": 1.3}], "heat_capacity_weighted_anharmonic_linewidth_percent_of_frequency": 1.5, "cubic_forces_at_classical_thermal_displacements_percent_of_harmonic": 19, "four_phonon_percent_of_heat_carrying_phonons_scattering": 9, "tunnelling_percent_of_conductivity": 2}, "ground_state": {"method": "r²SCAN+rVV10", "program": "dft", "energy_above_hull_meV_per_atom": 2, "magnetic_order": "antiferromagnetic"}, "notes_on_the_results": {"notes": ["The forces are those of the antiferromagnetic state that was calculated, at 0 K. Its spins then have less symmetry than the crystal, so the fit averages the force constants over their domains, and misses the harmonic forces by 0.9%. Heat that the spins carry is left out, and so is their scattering of phonons. That scattering would lower the lattice's part, above all where the spins are disordered. In our test at 300 K, MnF₂, MnO and MnTe, and NiO and Fe₂O₃ with a U, came out at 0.7 to 1.4 times their measured conductivities, but Cr₂O₃ at 3.4 times.", "The conductivity would be 12% higher without four-phonon scattering, and 2% lower in the relaxation-time approximation.", "Our own correction for the longest sound waves, which phono3py's mesh samples poorly, gives 7% of the conductivity.", "By the fitted force constants, the lowest optical mode at Γ is 74 cm⁻¹, moving the atoms mostly perpendicular to c, with 92% of its kinetic energy on Gd; and the lowest mode of the waves that double the cell, at A, is 47 cm⁻¹, moving the atoms mostly perpendicular to c, with 86% of its kinetic energy on Gd and 14% on S. A mode can be low because its atoms are heavy, so these shares needn't show which atom is held most loosely.", "A separate calculation of its harmonic spectrum, by frozen waves, found no imaginary mode at its own wavevectors."]}, "run_times": {"this_property": ["Drawing of randomly displaced supercells: 1 s on 4 vCPUs (AMD EPYC).", "r²SCAN+rVV10 single point, 72 runs (spin-polarised): from 17 s (30 atoms, 2×2×2 k-mesh) to 1.8 min (50 atoms, 12 k-points) on 16 vCPUs (Intel Xeon), summing to 55 min.", "PBEsol single point, 2 runs (10 atoms, spin-polarised): 13 s (36 k-points) and 37 s (168 k-points) on 4 vCPUs (Intel Xeon).", "PBEsol relaxation (10 atoms, 36 k-points, spin-polarised, 5 steps): 28 s on 4 vCPUs (Intel Xeon).", "PBEsol single point with band energies, 2 runs (10 atoms, 168 k-points, spin-polarised): 15 s (bands at 20 k-points) and 16 s (bands at 65 k-points) on 16 vCPUs (Intel Xeon).", "PBEsol DFPT permittivity and Born charges with their ground state (10 atoms, 80 k-points, further k-points of its own for the field's response, spin-polarised): 58 s on 16 vCPUs (Intel Xeon).", "phono3py and FourPhonon, phonon Boltzmann transport with three-phonon scattering and randomly sampled four-phonon processes, after a fit of force constants to given forces (5 atoms, 2,601 three-phonon q-points): 3.0 min on 16 vCPUs (AMD EPYC).", "Together these used 16 vCPU-hours."]}}